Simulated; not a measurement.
{"formula": "Li2BaI4", "space_group": "I-42d", "property": "relaxed structure and formation energy", "method": {"name": "r²SCAN+rVV10", "program": "our DFT code"}, "notes": ["The values with spin–orbit coupling rest on a further run, with no atom moved. All the others leave it out. In our tests on six compounds, our DFT code and VASP differed by 0.01 eV per atom on average in the coupling's effect on the formation energy.", "The hull is built from a list of measured and predicted phases of these elements, in the same method. Most of those were relaxed by a learned potential and then loosely by DFT, which in a few left the potential's cell as it was.", "The formation energy is relative to bcc Li, bcc Ba and solid I₂.", "Our list of phases has no other structure of this formula, so none was compared.", "The gap of a halide in r²SCAN+rVV10 is typically 25 to 35% too narrow, by our tests.", "With spin–orbit coupling a gap in r²SCAN+rVV10 is usually too narrow, so it needn't be nearer the real one than the gap without."], "structure": {"cell": {"a": 10.834, "c": 8.946}, "sites": [["Li", "8d", 0.4364, 0.25, 0.125], ["Ba", "4a", 0, 0, 0], ["I", "16e", 0.0329, 0.6939, 0.9096]], "relaxed_in": "r²SCAN+rVV10", "before_relaxation": {"source": "a calculated one from the Alexandria database", "space_group": "I-42d", "cell": {"a": 11.134, "c": 8.925}, "sites": [["Li", "8d", 0.4261, 0.25, 0.125], ["Ba", "4a", 0, 0, 0], ["I", "16e", 0.035, 0.6986, 0.9052]]}}, "values": {"formation_energy_eV_per_atom": -1.639, "energy_above_hull_meV_per_atom": 39, "cohesive_energy_eV_per_atom": 3.25, "band_gap_eV": 4.46, "gap_is_direct": true, "least_direct_gap_eV": 4.46, "density_g_per_cm3": 4.17, "volume_Å3_per_atom": 37.5, "magnetic_order": "none", "formation_energy_with_spin_orbit_eV_per_atom": -1.623, "band_gap_with_spin_orbit_eV": 4.2, "least_direct_gap_with_spin_orbit_eV": 4.2, "dimensions_of_bonding": 3, "is_polar": false, "nearest_neighbours_Å": {"Li–I": 2.76, "Ba–I": 3.43}, "neighbours": {"Li": "4 I (2 at 2.76 and 2 at 2.82 Å) [LiI₄, with angles of 96, 106, 119 and 136°]", "Ba": "8 I (4 at 3.43 and 4 at 3.72 Å) [BaI₈ triangular dodecahedron]", "I": "2 Li at 2.76 and 2.82 Å (109° apart) and 2 Ba at 3.43 and 3.72 Å"}, "lowest_mixture_of_other_formulas": [{"formula": "LiI", "space_group": "Fm-3m", "share_of_atoms": 0.571, "formation_energy_eV_per_atom": -1.365, "structure_is_from": "the Materials Project"}, {"formula": "BaI2", "space_group": "Pnma", "share_of_atoms": 0.429, "formation_energy_eV_per_atom": -2.096, "structure_is_from": "the Materials Project"}], "energy_above_that_mixture_meV_per_atom": 39}, "notes_on_the_results": {"notes": ["DFT reaches this structure both by itself and after a learned potential has taken the relaxation's first steps. No distortion of lower symmetry was looked for, except any that an order of spins or orbitals brings, so the crystal may be unstable against one.", "Through its 4 I, Li shares edges with 2 Ba, and corners with 4 Li (Li–I–Li 109°) and 4 Ba. Through its 8 I, Ba shares edges with 4 Li and 4 Ba, and corners with 8 Li.", "The relaxed crystal is itself among the listed phases, one from Alexandria.", "No moments survive from a start with parallel spins.", "The band gap is direct, at Γ."], "on_the_method": {"known_error": "On compounds with a large volume per atom in our tests, it missed measured formation enthalpies by 0.06 eV per atom and volumes by 1.7% on average. Its competing phases and elements may have used any of our builds. Put on one zero, their energies agreed within 0.13 meV per atom in nine of ten, but about one magnetic run in fifty ended in another state."}}, "run_times": {"relaxation_and_ground_state": ["The learned potential PET-MAD, first guess at the structure, which DFT may not use (14 atoms): 17 s on 4 vCPUs (AMD EPYC).", "Our DFT code, r²SCAN+rVV10 single point, 3 runs (14 atoms, 3×3×3 k-mesh): from 16 s to 41 s (spin-polarised) on 4 vCPUs (Intel Xeon), summing to 88 s.", "Our DFT code, r²SCAN+rVV10 relaxation, 3 runs (14 atoms): from 6 s (96 k-points, 2 steps) to 16 s (3×3×3 k-mesh, 5 steps) on 16 vCPUs, summing to 29 s.", "Our DFT code, r²SCAN+rVV10 single point with band energies (14 atoms, 3×3×3 k-mesh, bands at 25 k-points): 16 s on 16 vCPUs (Intel Xeon).", "Our DFT code, r²SCAN+rVV10 single point with band energies (14 atoms, 3×3×3 k-mesh, bands at 3 k-points): 17 s on 4 vCPUs (Intel Xeon).", "Our DFT code, r²SCAN+rVV10+SOC single point with band energies, 2 runs (14 atoms, 3×3×3 k-mesh): 15 s (with a search for the band edges over many further k-points) and 22 s (bands at 8 k-points) on 16 vCPUs (Intel Xeon).", "Together these used 30 vCPU-minutes."]}}